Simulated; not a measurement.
{"material": "amorphous SiO₂/largely crystalline HfO₂ with an oxide layer of 75% Lu and 25% Rb", "family": "dipole layers between amorphous silica and largely crystalline hafnia", "design": {"dopant": "Rb", "codopant": "Lu", "share": 75}, "added_cations_1e14_per_cm2": {"Lu": 5.44, "Rb": 1.81}, "method": "Learned potentials made this structure. NEP89 quenched the two films, and PET-MAD relaxed them, and then, with every mass set to 25 u, melted the middle of the stack at 5000 K, held it at 3200 K for 4.5 ps, cooled it to 1400 K in 9 ps and then to 100 K, and relaxed it. r²SCAN at 500 eV (PAW, Γ point, dipole correction) then relaxed it for up to 12 steps, towards 0.12 eV/Å. Atoms tagged 0 stayed where the potentials put them, and those tagged 2 moved as one body. The undoped stacks' and crystalline oxides' values were calculated beforehand in the DFT code, with the same PAW files. A threshold shift is the vacuum step of a blank, which is the same stack with a layer of HfO₂, less this stack's.", "check_against_measurements": "This method missed its check: for six elements, differences between mean shifts were 0.32 V off, where 0.25 was allowed and predicting no change gives 0.44. That supports a large change's direction, and not its size. The other quantities are unchecked. No measured shift was compared for Lu. No measured shift was compared for Rb.", "limits": "There is no silicon channel, gate metal or fixed charge, and the layer was put at the interface by hand. The potentials have no explicit long-range electrostatics. PET-MAD's energies favour large dipoles more than r²SCAN's do, so it probably exaggerates differences between layers. The slab's free faces can set its gap. The melt's height is fixed by an assumed volume for each oxide, which the added thickness mostly repeats.", "note": "This is one small glass. Its step scatters from glass to glass by 0.6 to 1.2 V, depending on the layer, so only the mean of many is a prediction. A state's shares are as the DFT code divides it among the atoms, and another division would give other shares.", "zero_of_the_shifts": "The blank only adds HfO₂ to HfO₂, which should shift nothing, yet its vacuum step lies 0.26 ± 0.05 V from that of the stack with no layer, for an unknown cause. So the zero of these shifts is unsure by about that much, and those from the blank were mostly more negative than the measured ones.", "threshold_shift_of_all_cells_V": {"mean": -0.663, "standard_error": 0.092, "cells": 127, "mean_from_the_stack_with_no_layer": -0.401}, "r2SCAN": {"vacuum_step_hafnia_less_silica_eV": -1.743, "slab_gap_eV": 2.77, "highest_filled_state_shares": {"Si": 0.05, "O": 0.94, "Hf": 0.0, "Lu": 0.0, "Rb": 0.01}, "lowest_empty_state_shares": {"Si": 0.0, "O": 0.4, "Hf": 0.6, "Lu": 0.0, "Rb": 0.0}, "threshold_shift_V": 0.37, "largest_force_left_eV_per_angstrom": 0.063, "dopants": {"Lu": {"effective_coordination_number": 5.01, "oxygen_bond_angstrom": 2.185, "share_of_its_oxygens_on_Si": 0.48, "share_of_its_oxygens_on_Hf": 0.52}, "Rb": {"effective_coordination_number": 8.37, "oxygen_bond_angstrom": 3.15, "share_of_its_oxygens_on_Si": 1.0, "share_of_its_oxygens_on_Hf": 0.0}}, "Si_O_Si_bridges": 40, "oxygens_on_one_Si": 16, "O_O_bonds": 0}, "structure_from_the_learned_potentials": {"cell_angstrom": [10.5, 10.5, 29.0], "elements": "Si Si Si O Si O Si O O O O Si Si Si Si O O Si O Si Si O O Si O Si O O Si O O Si O Si O Si Si O Si Si Si O O O O O O O O Si O O O O Si O O O O O O O O O O O O O O O O O O Hf Hf O O O O O O O O O Hf O O O O O O O O Hf O O O Hf O Hf O O Hf O Hf Hf Hf O O O Hf O O Hf Hf O O Hf O O Hf Hf O O O Hf Hf O O Hf Hf O Hf O O O O Hf Hf O O Hf O O Lu O Lu Rb O Lu O O O O Lu O Lu O Rb Lu O O", "tags": "101111000111011101011101101001101000010001110000010101001001000001010111211112112111222122212111221211221122222222112222112121111211212112121221111111111111111111", "positions_angstrom": [[8.345, 8.722, 13.268], [4.583, 10.281, 6.123], [3.033, 5.574, 11.231], [8.576, 9.824, 14.489], [2.52, 6.134, 15.998], [8.36, 4.041, 10.064], [7.96, 3.932, 8.509], [3.571, 0.845, 5.365], [2.392, 4.998, 7.627], [0.287, 1.61, 16.017], [4.898, 2.08, 11.568], [8.542, 5.256, 11.158], [2.43, 1.911, 5.882], [1.197, 0.839, 12.902], [4.547, 3.119, 10.393], [2.979, 0.897, 9.861], [4.439, 0.126, 7.726], [9.928, 2.402, 14.861], [9.932, 1.533, 7.381], [4.283, 1.806, 13.052], [5.787, 5.772, 10.992], [1.831, 5.814, 12.219], [4.771, 2.489, 8.904], [9.759, 10.131, 10.808], [3.179, 3.986, 10.767], [3.667, 1.329, 8.528], [3.035, 6.414, 9.803], [2.744, 3.464, 5.454], [8.448, 7.494, 6.68], [4.471, 6.12, 11.885], [0.488, 0.47, 11.45], [3.612, 7.319, 6.41], [8.319, 2.176, 15.174], [7.721, 10.218, 5.942], [0.664, 5.128, 5.761], [2.115, 6.365, 8.459], [6.062, 6.389, 8.149], [2.666, 1.538, 12.821], [2.249, 4.91, 6.002], [8.604, 1.15, 8.235], [9.87, 1.815, 5.778], [0.093, 1.918, 13.466], [8.656, 9.557, 11.861], [8.942, 6.62, 10.349], [9.361, 3.34, 5.44], [0.924, 1.578, 5.313], [7.606, 2.42, 8.05], [9.434, 7.773, 7.958], [8.337, 8.736, 5.639], [9.971, 7.414, 9.414], [4.711, 6.505, 7.288], [10.402, 8.826, 10.071], [7.852, 10.403, 7.554], [7.076, 7.362, 18.526], [9.651, 4.77, 6.184], [9.295, 4.494, 7.756], [0.654, 6.365, 9.11], [6.132, 10.405, 5.596], [3.072, 6.178, 5.354], [7.051, 3.642, 18.061], [4.128, 8.732, 5.824], [7.008, 7.414, 7.374], [8.808, 6.131, 5.849], [6.715, 4.896, 8.138], [2.352, 7.602, 7.42], [3.731, 6.956, 15.323], [8.712, 0.802, 5.198], [9.622, 0.09, 18.11], [2.51, 1.845, 7.509], [5.881, 6.801, 9.714], [5.148, 0.583, 13.655], [9.059, 0.682, 9.727], [8.66, 1.75, 23.728], [0.522, 5.158, 18.383], [8.423, 0.232, 19.719], [4.601, 5.288, 20.081], [4.378, 10.431, 18.036], [8.63, 3.501, 21.774], [1.611, 0.453, 18.916], [9.543, 4.732, 12.241], [0.975, 8.736, 23.802], [2.162, 8.622, 19.734], [4.633, 6.978, 18.07], [9.652, 3.38, 17.963], [4.784, 5.238, 22.258], [8.663, 8.743, 23.738], [8.627, 10.49, 21.782], [6.183, 5.239, 16.035], [5.904, 3.492, 21.962], [3.414, 1.743, 23.74], [8.633, 7.001, 21.773], [4.199, 1.793, 20.029], [0.66, 6.995, 21.973], [3.243, 3.667, 19.624], [1.092, 6.556, 15.351], [6.937, 10.316, 18.467], [3.416, 8.734, 23.728], [7.374, 6.992, 23.355], [9.803, 1.807, 20.074], [10.04, 5.247, 22.26], [9.866, 5.04, 20.126], [2.244, 6.208, 17.652], [7.368, 3.496, 23.354], [3.381, 6.972, 21.78], [3.193, 6.906, 19.532], [3.335, 10.35, 19.692], [10.04, 8.742, 22.271], [3.374, 10.495, 21.784], [3.375, 3.483, 21.775], [3.414, 5.23, 23.734], [10.04, 1.744, 22.267], [0.973, 1.745, 23.797], [0.97, 5.244, 23.792], [7.371, 10.494, 23.362], [5.67, 8.814, 18.045], [0.981, 8.944, 16.822], [0.652, 3.494, 21.976], [2.125, 10.49, 23.372], [6.224, 8.74, 23.786], [0.653, 10.492, 21.988], [8.723, 6.818, 19.545], [4.715, 3.752, 15.804], [6.219, 5.243, 23.784], [0.147, 7.11, 18.887], [8.66, 5.251, 23.725], [8.391, 3.506, 19.665], [5.986, 5.433, 18.497], [7.138, 5.729, 11.857], [7.32, 5.264, 19.992], [2.123, 6.986, 23.365], [0.513, 9.082, 18.62], [9.346, 8.841, 20.069], [4.783, 1.744, 22.264], [6.025, 8.977, 16.084], [6.221, 1.749, 23.787], [7.211, 1.878, 19.963], [4.665, 8.721, 20.086], [4.792, 8.738, 22.262], [0.354, 1.738, 17.976], [5.899, 10.493, 21.978], [9.56, 7.627, 13.587], [2.124, 3.49, 23.363], [5.906, 6.988, 21.964], [2.021, 5.292, 19.955], [0.116, 8.996, 14.998], [2.893, 4.538, 15.821], [5.73, 1.756, 18.361], [4.199, 9.381, 11.18], [5.624, 1.982, 16.24], [6.685, 0.459, 15.064], [6.854, 8.129, 13.39], [5.654, 4.288, 10.416], [1.684, 3.267, 18.444], [9.039, 5.737, 17.675], [5.713, 7.244, 14.951], [10.042, 4.047, 15.012], [0.247, 5.719, 13.59], [4.517, 3.787, 18.025], [0.799, 2.854, 9.875], [8.293, 4.209, 16.36], [1.326, 9.99, 13.731], [4.508, 3.145, 13.952]]}, "structure_after_r2SCAN": {"cell_angstrom": [10.5, 10.5, 29.0], "elements": "Si Si Si O Si O Si O O O O Si Si Si Si O O Si O Si Si O O Si O Si O O Si O O Si O Si O Si Si O Si Si Si O O O O O O O O Si O O O O Si O O O O O O O O O O O O O O O O O O Hf Hf O O O O O O O O O Hf O O O O O O O O Hf O O O Hf O Hf O O Hf O Hf Hf Hf O O O Hf O O Hf Hf O O Hf O O Hf Hf O O O Hf Hf O O Hf Hf O Hf O O O O Hf Hf O O Hf O O Lu O Lu Rb O Lu O O O O Lu O Lu O Rb Lu O O", "tags": "101111000111011101011101101001101000010001110000010101001001000001010111211112112111222122212111221211221122222222112222112121111211212112121221111111111111111111", "positions_angstrom": [[8.357, 8.779, 13.231], [4.583, 10.281, 6.123], [3.088, 5.59, 11.197], [8.636, 9.819, 14.491], [2.592, 6.596, 15.902], [8.361, 4.045, 10.06], [7.96, 3.932, 8.509], [3.571, 0.845, 5.365], [2.392, 4.998, 7.627], [0.594, 2.066, 16.07], [4.923, 2.106, 11.594], [8.584, 5.266, 11.136], [2.43, 1.911, 5.882], [1.234, 0.886, 12.924], [4.562, 3.119, 10.396], [2.992, 0.908, 9.873], [4.439, 0.126, 7.726], [10.125, 2.639, 14.892], [9.932, 1.533, 7.381], [4.334, 1.874, 13.098], [5.834, 5.765, 10.994], [1.895, 5.887, 12.172], [4.771, 2.489, 8.904], [9.795, 10.182, 10.812], [3.199, 3.992, 10.768], [3.667, 1.329, 8.528], [3.081, 6.41, 9.766], [2.744, 3.464, 5.454], [8.448, 7.494, 6.68], [4.515, 6.121, 11.873], [0.493, 0.551, 11.477], [3.612, 7.319, 6.41], [8.545, 2.342, 15.257], [7.721, 10.218, 5.942], [0.664, 5.128, 5.761], [2.115, 6.365, 8.459], [6.062, 6.389, 8.149], [2.751, 1.477, 12.872], [2.249, 4.91, 6.002], [8.604, 1.15, 8.235], [9.87, 1.815, 5.778], [0.233, 2.053, 13.512], [8.678, 9.636, 11.854], [8.937, 6.647, 10.33], [9.361, 3.34, 5.44], [0.924, 1.578, 5.313], [7.606, 2.42, 8.05], [9.434, 7.773, 7.958], [8.337, 8.736, 5.639], [9.979, 7.448, 9.417], [4.711, 6.505, 7.288], [10.418, 8.86, 10.081], [7.852, 10.403, 7.554], [7.121, 7.712, 18.48], [9.651, 4.77, 6.184], [9.295, 4.494, 7.756], [0.669, 6.396, 9.136], [6.132, 10.405, 5.596], [3.072, 6.178, 5.354], [7.1, 4.025, 18.041], [4.128, 8.732, 5.824], [7.008, 7.414, 7.374], [8.808, 6.131, 5.849], [6.715, 4.896, 8.138], [2.352, 7.602, 7.42], [3.723, 7.574, 15.316], [8.712, 0.802, 5.198], [9.675, 0.503, 18.086], [2.51, 1.845, 7.509], [5.916, 6.796, 9.72], [5.294, 0.746, 13.743], [9.079, 0.708, 9.725], [8.701, 2.14, 23.697], [0.565, 5.547, 18.327], [8.482, 0.612, 19.69], [4.666, 5.65, 20.03], [4.432, 10.803, 17.994], [8.67, 3.891, 21.742], [1.66, 0.831, 18.952], [9.646, 4.744, 12.153], [1.016, 9.126, 23.77], [2.226, 8.993, 19.652], [4.683, 7.339, 18.013], [9.694, 3.738, 17.944], [4.825, 5.628, 22.226], [8.704, 9.132, 23.706], [8.668, 10.88, 21.75], [6.21, 5.524, 15.928], [5.945, 3.882, 21.93], [3.455, 2.133, 23.709], [8.673, 7.39, 21.741], [4.26, 2.173, 20.0], [0.7, 7.385, 21.941], [3.31, 4.045, 19.581], [1.157, 6.917, 15.187], [6.991, 10.656, 18.467], [3.456, 9.124, 23.697], [7.414, 7.382, 23.323], [9.857, 2.199, 20.072], [10.081, 5.636, 22.228], [9.918, 5.435, 20.084], [2.244, 6.611, 17.542], [7.409, 3.886, 23.323], [3.421, 7.362, 21.749], [3.246, 7.286, 19.472], [3.396, 10.724, 19.658], [10.081, 9.131, 22.24], [3.415, 10.885, 21.752], [3.416, 3.873, 21.743], [3.454, 5.619, 23.703], [10.081, 2.134, 22.235], [1.014, 2.134, 23.765], [1.011, 5.634, 23.761], [7.412, 10.884, 23.331], [5.718, 9.179, 18.011], [1.024, 9.34, 16.787], [0.693, 3.884, 21.944], [2.165, 10.88, 23.34], [6.265, 9.129, 23.754], [0.694, 10.881, 21.957], [8.771, 7.203, 19.501], [4.771, 4.024, 15.741], [6.26, 5.633, 23.752], [0.176, 7.497, 18.832], [8.701, 5.64, 23.693], [8.444, 3.886, 19.64], [6.044, 5.803, 18.458], [7.182, 5.709, 11.866], [7.377, 5.648, 19.952], [2.164, 7.376, 23.333], [0.559, 9.474, 18.572], [9.384, 9.22, 20.04], [4.824, 2.133, 22.232], [6.157, 9.292, 16.082], [6.262, 2.139, 23.756], [7.269, 2.256, 19.925], [4.721, 9.097, 20.056], [4.832, 9.128, 22.23], [0.44, 2.132, 18.001], [5.94, 10.883, 21.946], [9.495, 7.607, 13.494], [2.165, 3.88, 23.331], [5.946, 7.378, 21.932], [2.092, 5.694, 19.886], [0.184, 8.907, 14.978], [3.066, 5.051, 15.647], [5.799, 2.104, 18.32], [4.268, 9.428, 11.219], [5.848, 2.331, 16.201], [6.889, 0.689, 15.084], [6.831, 8.268, 13.306], [5.677, 4.282, 10.424], [1.734, 3.672, 18.443], [9.102, 6.092, 17.576], [5.737, 7.563, 14.957], [10.127, 4.295, 14.974], [0.298, 5.814, 13.495], [4.54, 4.117, 17.942], [0.806, 2.885, 9.859], [8.336, 4.482, 16.306], [1.283, 10.016, 13.717], [4.446, 3.254, 13.963]]}, "run_times": ["melt and quench of 2 cells with the learned potential PET-MAD, 64 runs (162 atoms): 2,003 to 5,338 s each on 4 vCPUs (AMD EPYC, Intel Xeon).", "r²SCAN relaxation, 128 runs (162 atoms): 145 to 901 s each on 16 vCPUs (AMD EPYC, Intel Xeon).", "HSE06 single point, 4 runs (162 atoms): 586 to 920 s each on 16 vCPUs (AMD EPYC, Intel Xeon)."]}